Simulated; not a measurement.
{"formula": "Mo2Pd3Pt2", "space_group": "C2/m", "property": "plasma frequency and Fermi velocity", "method": {"name": "r²SCAN", "program": "The DFT code and BoltzTraP2 26.3.1", "known_error": "In our tests on 28 metals, its plasma frequencies missed the measured ones by 13% in the median and were mostly too high, most of all in the magnets Fe and FeSn, at 1.7 and 2.6 times the measured."}, "notes": ["BoltzTraP2 interpolated the bands from 12110 irreducible k-points. The sums over the Fermi surface are at 300 K, without spin–orbit coupling. The plasma frequency is Drude's, unscreened. All electrons are taken to have one mean free path λ, which isn't calculated. Correlations that make electrons heavier are left out."], "structure": {"cell": {"a": 8.854, "b": 3.875, "c": 6.184, "beta": 97.3}, "sites": [["Mo", "4i", 0.2801, 0, 0.8616], ["Pd", "2a", 0, 0, 0], ["Pd", "4i", 0.1443, 0, 0.4319], ["Pt", "4i", 0.4271, 0, 0.2746]], "relaxed_in": "r²SCAN", "starting_structure": "a calculated one from the Alexandria database"}, "values": {"plasma_frequency_eV": 3.78, "rms_fermi_velocity_1e5_m_per_s": 3.54, "resistivity_times_mean_free_path_1e-16_ohm_m2": 13.6, "lowest_plasma_frequency_eV": 3.65, "highest_plasma_frequency_eV": 3.86, "resistivity_times_mean_free_path_along_best_axis_1e-16_ohm_m2": 12.8, "resistivity_times_mean_free_path_along_worst_axis_1e-16_ohm_m2": 14.8}, "ground_state": {"method": "r²SCAN", "program": "dft", "energy_above_hull_meV_per_atom": 66, "magnetic_order": "none"}, "notes_on_the_results": {"notes": ["The plasma frequency is 3.86 eV at 21° from the normal to the ab plane, 3.82 along b and 3.65 at 11° from [10−1], with a root mean square of 3.78. On their own k-mesh, these sums have 0.66 states per eV and atom at the Fermi level.", "The resistivity times λ is 12.8 × 10⁻¹⁶ Ω m² along b, 13.3 at 16° from [101] and 14.8 at 4° from [10−1], with a harmonic mean of 13.6."]}, "run_times": {"this_property": ["r²SCAN single point with band energies, 20 runs (7 atoms, 400 k-points): from 10 s (bands at 216 k-points) to 28 s (bands at 1,346 k-points) on 16 vCPUs, summing to 5.5 min.", "BoltzTraP2, band interpolation and Boltzmann transport, 3 runs (7 atoms): from 4 s (5 bands, 216 irreducible k-points) to 13 s (6 bands, 1,513 irreducible k-points) on 4 vCPUs (AMD EPYC), summing to 21 s.", "BoltzTraP2, band interpolation and Boltzmann transport, 2 runs (7 atoms, 6 bands): 42 s (4,193 irreducible k-points) and 6.8 min (12,110 irreducible k-points) on 32 vCPUs.", "Together these used 5.5 vCPU-hours."]}}